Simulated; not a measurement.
{"formula": "Ba3SeF3", "space_group": "R-3", "property": "dielectric response", "method": {"name": "r²SCAN perturbation theory for the field, and r²SCAN+rVV10 finite displacements for the vibrations, at 0 K", "program": "dft", "known_error": "In our tests against measurements, in r²SCAN, electronic permittivities of main-group and closed-shell compounds were typically 4% too high (65 crystals), and static ones under 20 were 4% off (85, mostly measured at room temperature)."}, "notes": ["In our tests on crystals that have gaps under 1.5 eV and no Pb or Bi, the electronic permittivity was up to 40% off.", "The indices and the reflectance, at normal incidence, hold well below the gap and above the vibrations, and the polarisability is by Clausius and Mossotti's relation. A single permittivity is a mean over directions, and the single index and the reflectance follow from the mean electronic permittivity. The principal indices are listed lowest first, and the birefringence is their spread.", "Tensors have x along a and y in the plane of a and b, and a Born tensor is that of the atom at its site's listed position, with a row for each direction of the field.", "The listed frequencies are harmonic, at Γ and transverse, with each degenerate set given once. Stability away from Γ wasn't calculated."], "caution": "Some of these results are doubtful; see the notes after them.", "values": {"static_permittivity": 11.6, "electronic_permittivity": 5.2, "ionic_permittivity": 6.39, "refractive_index": 2.28, "principal_refractive_indices": [2.279, 2.279, 2.284], "birefringence": 0.005, "reflectance_below_the_gap": 0.152, "electronic_polarisability_Å3_per_formula_unit": 26.8, "static_permittivity_tensor": [[11.9, 0, 0], [0, 11.9, 0], [0, 0, 10.9]], "electronic_permittivity_tensor": [[5.2, 0, 0], [0, 5.2, 0], [0, 0, 5.22]], "born_charges_e": [{"site": "Ba", "mean": 2.43, "tensor": [[2.42, 0.02, 0.07], [0.03, 2.32, -0.12], [-0.15, 0.14, 2.55]]}, {"site": "Se", "mean": -2.18, "tensor": [[-2.54, 0, 0], [0, -2.54, 0], [0, 0, -1.47]]}, {"site": "F", "mean": -1.7, "tensor": [[-1.39, -0.16, -0.23], [-0.17, -1.66, -0.13], [-0.11, -0.09, -2.06]]}], "infrared_active_frequencies_cm-1": [79, 87, 104, 109, 125, 137, 158, 166, 185, 194, 229, 235], "permittivity_that_each_adds": [0.16, 0.13, 0.02, 0.68, 0.88, 0.59, 0.01, 2.72, 0.02, 0.02, 1.12, 0.02], "other_optical_frequencies_cm-1": [61, 78, 81, 96, 104, 127, 133, 138, 154, 181, 191, 205, 228, 239], "highest_polar_longitudinal_frequency_cm-1": 300}, "structure": {"cell": {"a": 7.73, "c": 22.329}, "sites": [["Ba", "18f", 0.0003, 0.3293, 0.088], ["Se", "6c", 0, 0, 0.3333], ["F", "18f", 0.0019, 0.6678, 0.4604]], "relaxed_in": "r²SCAN+rVV10", "starting_structure": "a calculated one from the Alexandria database"}, "ground_state": {"method": "r²SCAN+rVV10", "program": "dft", "energy_above_hull_meV_per_atom": 65, "magnetic_order": "none"}, "notes_on_the_results": {"notes": ["The least direct gap is only 0.46 eV in r²SCAN+rVV10, whose gaps are usually too narrow, so the electronic permittivity and the figures that grow with it may be too large. In our tests r²SCAN's ε∞ was 7% above measurement in GaAs, but 29% in Cu₂O, whose band edge has d states.", "Of the 6.39 that the ions add to the mean permittivity, 2.72 comes from the vibration at 166 cm⁻¹ (kinetic energy 89% F and 11% Ba), 1.12 from that at 229 cm⁻¹ (89% F) and 0.88 from that at 125 cm⁻¹ (57% Se and 38% Ba). The lowest vibration that adds 0.1 or more is at 79 cm⁻¹ (92% Ba), and adds 0.16. The polar vibrations' mean frequency, weighted by what each adds and taken over inverse squares, is 143 cm⁻¹.", "The lowest optical vibration's kinetic energy is 96% Ba, and the highest one's 96% F.", "The structure's symmetry forbids piezoelectricity.", "The remaining notes are on the crystal's structure and ground state.", "In r²SCAN+rVV10, a gap as narrow as this crystal's is often half the real one, or less."]}, "run_times": {"this_property": ["r²SCAN+rVV10 finite-difference Γ-point phonons with their ground state (14 atoms, 100 k-points): 2.8 min on 16 vCPUs (Intel Xeon).", "r²SCAN DFPT permittivity and Born charges with their ground state (14 atoms, 100 k-points, further k-points of its own for the field's response): 30 s on 16 vCPUs (AMD EPYC).", "Together these used 53 vCPU-minutes."]}}